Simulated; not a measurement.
{"series": "added X (6.6 per nm², or 1/2 for each (1×1) cell of the unreconstructed face), on bare Pd(100)", "what_changes": "the halogen X", "about": "These values are gathered from the members' own records, and the series may have further members that aren't given here. A pair of members is compared in the methods that have both. The methods disagree on it if two put it in opposite orders, each by more than any stated margin, and it's otherwise too close to tell if one is within that margin. Signs are counted likewise. A percentage is null where the mean size is within the margin. Agreement between methods doesn't show that they're right.", "quantities": [{"quantity": "the mean energy of 1/2 X₂(g) → X(surface), in eV", "methods_and_checks": ["r²SCAN+rVV10, on the lowest structures that a search on learned potentials and DFT's relaxations found. A mean or a change counts from the starting surface. RPBE and rev-vdW-DF2 are single points on the r²SCAN+rVV10 structures and lattice, and of those only rev-vdW-DF2 has dispersion. The cell keeps the untreated lattice, so a modified layer can be strained. Energies have no zero-point, thermal or spin–orbit terms, and none is a barrier. Against measurements, r²SCAN+rVV10 overbound atoms on metals by a mean 12% of their bonds (28% for halogens), where RPBE erred by 5%, and its shifts of levels were off by 38%. Both missed our marks."], "members": [{"member": "F", "note": "The added atoms lie on the surface, and break none of its back bonds. Its own record lists a doubt.", "r²SCAN+rVV10": -2.6, "RPBE": -2.01, "rev-vdW-DF2": -2.33}, {"member": "Cl", "note": "The added atoms lie on the surface, and break none of its back bonds. Its own record lists a doubt.", "r²SCAN+rVV10": -2.11, "RPBE": -1.19, "rev-vdW-DF2": -1.75}, {"member": "Br", "note": "The added atoms lie on the surface, and break none of its back bonds. Its own record lists a doubt.", "r²SCAN+rVV10": -2.11, "RPBE": -1.15, "rev-vdW-DF2": -1.77}], "agreement": {"margin": 0.03, "all methods": {"on_each_member's_sign": {"agree": 3, "disagree": 0}, "on_each_pair's_order": {"agree": 2, "disagree": 0, "too_close_to_tell": 1}}, "RPBE against r²SCAN+rVV10": {"on_each_member's_sign": {"agree": 3, "disagree": 0}, "on_each_pair's_order": {"agree": 2, "disagree": 0, "too_close_to_tell": 1}, "mean_difference": 0.823, "mean_absolute_difference_as_percent_of_the_mean_size": 36.2, "mean_absolute_difference_in_changes_between_members_as_percent_of_their_mean_size": 75.5}, "rev-vdW-DF2 against r²SCAN+rVV10": {"on_each_member's_sign": {"agree": 3, "disagree": 0}, "on_each_pair's_order": {"agree": 2, "disagree": 0, "too_close_to_tell": 1}, "mean_difference": 0.323, "mean_absolute_difference_as_percent_of_the_mean_size": 14.2, "mean_absolute_difference_in_changes_between_members_as_percent_of_their_mean_size": 18.4}}}, {"quantity": "the change of the work function, in eV", "methods_and_checks": ["r²SCAN+rVV10, on the lowest structures that a search on learned potentials and DFT's relaxations found. A mean or a change counts from the starting surface. RPBE and rev-vdW-DF2 are single points on the r²SCAN+rVV10 structures and lattice, and of those only rev-vdW-DF2 has dispersion. The cell keeps the untreated lattice, so a modified layer can be strained. Energies have no zero-point, thermal or spin–orbit terms, and none is a barrier. Against measurements, r²SCAN+rVV10 overbound atoms on metals by a mean 12% of their bonds (28% for halogens), where RPBE erred by 5%, and its shifts of levels were off by 38%. Both missed our marks."], "members": [{"member": "F", "note": "Its own record lists a doubt.", "r²SCAN+rVV10": 2.07, "RPBE": 1.89, "rev-vdW-DF2": 1.81}, {"member": "Cl", "note": "Its own record lists a doubt.", "r²SCAN+rVV10": 0.55, "RPBE": 0.51, "rev-vdW-DF2": 0.33}, {"member": "Br", "note": "Its own record lists a doubt.", "r²SCAN+rVV10": 0.12, "RPBE": 0.04, "rev-vdW-DF2": -0.14}], "agreement": {"margin": 0.03, "all methods": {"on_each_member's_sign": {"agree": 2, "disagree": 1}, "on_each_pair's_order": {"agree": 3, "disagree": 0}}, "RPBE against r²SCAN+rVV10": {"on_each_member's_sign": {"agree": 3, "disagree": 0}, "on_each_pair's_order": {"agree": 3, "disagree": 0}, "mean_difference": -0.1, "mean_absolute_difference_as_percent_of_the_mean_size": 10.9, "mean_absolute_difference_in_changes_between_members_as_percent_of_their_mean_size": 7.2}, "rev-vdW-DF2 against r²SCAN+rVV10": {"on_each_member's_sign": {"agree": 2, "disagree": 1}, "on_each_pair's_order": {"agree": 3, "disagree": 0}, "mean_difference": -0.247, "mean_absolute_difference_as_percent_of_the_mean_size": 27.0, "mean_absolute_difference_in_changes_between_members_as_percent_of_their_mean_size": 2.1}}}, {"quantity": "the energy to take off Pd(g), in eV", "methods_and_checks": ["r²SCAN+rVV10. Each value is one local removal from the lowest structure that a search found, with ligands from within 5 Å. What stays behind was only relaxed, so a value is an upper bound, and can jump by several eV between members with the atom that was within reach and how well its hole heals. All the methods share those structures, so their agreement doesn't make such a jump a trend in etching. None has been checked against a measurement. RPBE and rev-vdW-DF2 are single points on the r²SCAN+rVV10 structures and lattice, and of those only rev-vdW-DF2 has dispersion. The cell keeps the untreated lattice, so a modified layer can be strained. Energies have no zero-point, thermal or spin–orbit terms, and none is a barrier."], "members": [{"member": "F", "note": "Bonds cut: 8 Pd–Pd and 1 Pd–F. Its own record lists a doubt.", "r²SCAN+rVV10": 4.94, "RPBE": 3.59, "rev-vdW-DF2": 4.69}, {"member": "Cl", "note": "Bonds cut: 8 Pd–Pd and 2 Pd–Cl. Its own record lists a doubt.", "r²SCAN+rVV10": 4.71, "RPBE": 2.97, "rev-vdW-DF2": 4.15}, {"member": "Br", "note": "Bonds cut: 8 Pd–Pd and 2 Pd–Br. Its own record lists a doubt.", "r²SCAN+rVV10": 4.78, "RPBE": 3.09, "rev-vdW-DF2": 4.23}], "agreement": {"margin": 0.03, "all methods": {"on_each_member's_sign": {"agree": 3, "disagree": 0}, "on_each_pair's_order": {"agree": 3, "disagree": 0}}, "RPBE against r²SCAN+rVV10": {"on_each_member's_sign": {"agree": 3, "disagree": 0}, "on_each_pair's_order": {"agree": 3, "disagree": 0}, "mean_difference": -1.59, "mean_absolute_difference_as_percent_of_the_mean_size": 33.1, "mean_absolute_difference_in_changes_between_members_as_percent_of_their_mean_size": 169.6}, "rev-vdW-DF2 against r²SCAN+rVV10": {"on_each_member's_sign": {"agree": 3, "disagree": 0}, "on_each_pair's_order": {"agree": 3, "disagree": 0}, "mean_difference": -0.453, "mean_absolute_difference_as_percent_of_the_mean_size": 9.4, "mean_absolute_difference_in_changes_between_members_as_percent_of_their_mean_size": 134.8}}}, {"quantity": "the energy to take off PdX₂(g), in eV", "methods_and_checks": ["r²SCAN+rVV10. Each value is one local removal from the lowest structure that a search found, with ligands from within 5 Å. What stays behind was only relaxed, so a value is an upper bound, and can jump by several eV between members with the atom that was within reach and how well its hole heals. All the methods share those structures, so their agreement doesn't make such a jump a trend in etching. None has been checked against a measurement. RPBE and rev-vdW-DF2 are single points on the r²SCAN+rVV10 structures and lattice, and of those only rev-vdW-DF2 has dispersion. The cell keeps the untreated lattice, so a modified layer can be strained. Energies have no zero-point, thermal or spin–orbit terms, and none is a barrier."], "members": [{"member": "F", "note": "Bonds cut: 3 Pd–F and 8 Pd–Pd. It had 1 of its 2 ligands, and took 1 from other atoms. Its own record lists a doubt.", "r²SCAN+rVV10": 4.46, "RPBE": 2.74, "rev-vdW-DF2": 4.24}, {"member": "Cl", "note": "Bonds cut: 8 Pd–Pd and 6 Pd–Cl. It had 2 of its 2 ligands already. Its own record lists a doubt.", "r²SCAN+rVV10": 5.0, "RPBE": 1.84, "rev-vdW-DF2": 3.94}, {"member": "Br", "note": "Bonds cut: 8 Pd–Pd and 6 Pd–Br. It had 2 of its 2 ligands already. Its own record lists a doubt.", "r²SCAN+rVV10": 5.28, "RPBE": 2.26, "rev-vdW-DF2": 4.48}], "agreement": {"margin": 0.03, "all methods": {"on_each_member's_sign": {"agree": 3, "disagree": 0}, "on_each_pair's_order": {"agree": 1, "disagree": 2}}, "RPBE against r²SCAN+rVV10": {"on_each_member's_sign": {"agree": 3, "disagree": 0}, "on_each_pair's_order": {"agree": 1, "disagree": 2}, "mean_difference": -2.63, "mean_absolute_difference_as_percent_of_the_mean_size": 53.6, "mean_absolute_difference_in_changes_between_members_as_percent_of_their_mean_size": 175.6}, "rev-vdW-DF2 against r²SCAN+rVV10": {"on_each_member's_sign": {"agree": 3, "disagree": 0}, "on_each_pair's_order": {"agree": 2, "disagree": 1}, "mean_difference": -0.693, "mean_absolute_difference_as_percent_of_the_mean_size": 14.1, "mean_absolute_difference_in_changes_between_members_as_percent_of_their_mean_size": 102.4}}}]}